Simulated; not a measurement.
{"formula": "Fr2LiScF6", "space_group": "Fm-3m", "property": "refractive index and optical absorption", "method": {"name": "r²SCAN with spin–orbit coupling, by independent particles, with the shift that would give HSE06's gap without the coupling, and without excitons, local fields or phonons", "program": "dft", "known_error": "In our tests it missed 15 measured gaps of compounds of Tl, Pb or Bi by 0.4 eV on average, mostly too low, and eight refractive indices were 4% too high."}, "notes": ["Each transition is smeared by 0.1 eV, which limits how well an onset is placed.", "The onsets rest on HSE06's gap, which is too narrow in such halides, and leave out excitons, which lower a real edge and so take back part of that error. In our tests on five, that gap lay from 1.5 eV under the measured edge of absorption to 0.3 above it.", "The remaining notes are on the crystal's structure and ground state.", "Nearly all the compounds of Fr from which the hull is built are copies of like elements' compounds, so a missing competing phase is likelier than usual.", "The gap of a halide in r²SCAN is typically 25 to 35% too narrow, by our tests.", "With spin–orbit coupling a gap in r²SCAN is usually too narrow, so it needn't be nearer the real one than the gap without."], "values": {"refractive_index_at_long_wavelengths": 1.57, "electronic_permittivity": 2.46, "refractive_index_at_589_nm": 1.58, "abbe_number": 81, "onset_of_direct_absorption_at_1_per_μm_eV": 8.34, "onset_above_band_gap_eV": 0.08, "onset_of_direct_absorption_at_10_per_μm_eV": 8.98, "direct_absorption_at_589_nm_per_μm": 0, "efficiency_of_an_ideal_solar_cell_0.5_μm_thick_by_direct_absorption_percent": 0.0}, "structure": {"cell": {"a": 8.818}, "sites": [["Fr", "8c", 0.25, 0.25, 0.25], ["Li", "4a", 0, 0, 0], ["Sc", "4b", 0.5, 0.5, 0.5], ["F", "24e", 0.2677, 0, 0]], "relaxed_in": "r²SCAN", "starting_structure": "a guess, made by putting other elements into another crystal's structure, with its cell estimated from like compounds, by learned potentials and a fit to DFT's volumes"}, "ground_state": {"method": "r²SCAN", "program": "dft", "energy_above_hull_meV_per_atom": 50, "magnetic_order": "none"}, "notes_on_the_results": {"notes": ["Every transition is moved up by 1.62 eV, which without the coupling would make the least direct gap 8.81 eV, as in HSE06. The coupling narrows r²SCAN's least direct gap by 0.56 eV, to 6.63 eV, which the shift makes 8.25 eV. The band gap is taken as 8.25 eV too, since the change in r²SCAN's would leave the one in HSE06 at 8.26 eV, above that direct gap.", "Up to 15 eV, the mean ε₂, smoothed by 0.1 eV, has peaks of 2.8 at 9.6 eV and 5.1 at 11.8 eV.", "Without the coupling, by the same functional and shift, absorption would reach 1 per μm at 8.81 eV, which is at its band gap of 8.81 eV; the index at 589 nm would be 1.58; the Abbe number would be 84.6; a film's efficiency would be 0.0%.", "HSE06's own gap with the coupling is 8.07 eV, where this spectrum takes 8.25."]}, "run_times": {"this_property": ["HSE06 single point with band energies (10 atoms, 3×3×3 k-mesh, bands at 4 k-points): 18 s on 16 vCPUs (Intel Xeon).", "r²SCAN+SOC single point with band energies (10 atoms, 4×4×4 k-mesh, with a search for the band edges over many further k-points): 26 s on 16 vCPUs (Intel Xeon).", "r²SCAN+SOC single point with independent-particle optics (10 atoms, 5×5×5 k-mesh, 30×30×30 k-mesh for the optics, 92 empty bands): 20 min on 32 vCPUs (Intel Xeon).", "r²SCAN single point with independent-particle optics (10 atoms, 5×5×5 k-mesh, 30×30×30 k-mesh for the optics, 46 empty bands): 3.3 min on 16 vCPUs (Intel Xeon).", "r²SCAN single point with independent-particle optics (10 atoms, 5×5×5 k-mesh, 46 empty bands, k·p interpolation between the k-points): 90 s on 4 vCPUs (Intel Xeon).", "Together these used 12 vCPU-hours."]}}